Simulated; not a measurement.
{"formula": "InSe", "space_group": "P-6m2", "property": "phonon spectrum", "method": {"name": "harmonic phonons by finite displacements in r²SCAN+rVV10", "program": "The DFT code for the forces and phonopy 4.13 for the interpolation, with our own scripts for the force constants and sums", "known_error": "In our tests of r²SCAN on insulators without moments, the highest optical frequency at Γ, without any longitudinal shift, was typically 1.3% from the measured one (91 crystals) and the entropy at 298 K 1.2% (62), with nine in ten within about 6 and 4%, but one soft polar mode was 30% too low."}, "notes": ["The force constants are from frozen waves at 8 distinct wavevectors, on a superlattice that is at least 13 Å across.", "The LO–TO splitting is from Born charges and ε∞ found by perturbation theory with r²SCAN.", "The sums over the modes are given whether or not the crystal survives to each temperature, and leave out anharmonicity and thermal expansion.", "An instability between the calculated wavevectors could be missed, as could a weak one to a uniform strain.", "The Debye temperature is that of a Debye spectrum with the same mean frequency, and can lie far from the usual one, which rests on the sound waves.", "The dispersion's lines are in the reciprocal axes of the conventional cell, and run from Γ up to the wave that doubles the primitive cell. A point with * is interpolated, which is least sure for the lowest branches, and can make a real mode imaginary. At ζ = 0 the longitudinal modes have their shift for that direction."], "caution": "The crystal's structure or ground state is in some doubt; see the notes after the results.", "values": {"has_imaginary_modes": false, "highest_frequency_cm-1": 228, "optical_frequencies_at_gamma_cm-1": [18, 18, 32, 37, 37, 40, 40, 107, 114, 172, 172, 174, 174, 176, 176, 178, 178, 191, 201, 228, 228], "frequencies_at_zone_boundary_cm-1": {"A": [12, 12, 13, 13, 22, 22, 39, 39, 40, 40, 111, 111, 172, 172, 174, 174, 177, 177, 178, 178, 200, 201, 228, 228], "M": [47, 47, 50, 50, 59, 62, 63, 64, 93, 96, 130, 132, 174, 177, 179, 181, 188, 189, 192, 193, 194, 195, 228, 228], "L": [48, 48, 48, 49, 61, 61, 64, 64, 94, 95, 130, 131, 175, 176, 180, 181, 189, 190, 191, 191, 194, 195, 228, 228]}, "dispersion_cm-1": {"(ζ, 0, 0)": {"ζ = 0": [0, 0, 0, 18, 18, 32, 37, 37, 41, 41, 107, 114, 172, 172, 174, 174, 176, 178, 178, 191, 201, 212, 228, 228], "ζ = 1/8*": [14, 26, 31, 31, 40, 41, 46, 48, 56, 58, 106, 112, 173, 173, 174, 175, 177, 179, 190, 191, 201, 212, 225, 226], "ζ = 1/4*": [32, 38, 42, 44, 58, 58, 59, 64, 78, 82, 111, 114, 170, 172, 175, 177, 179, 181, 197, 199, 202, 206, 224, 225], "ζ = 3/8*": [43, 47, 48, 49, 60, 63, 64, 66, 89, 93, 122, 127, 175, 176, 177, 179, 180, 181, 196, 197, 198, 200, 227, 227], "ζ = 1/2": [47, 47, 50, 50, 59, 62, 63, 64, 93, 96, 130, 132, 174, 177, 179, 181, 188, 189, 192, 193, 194, 195, 228, 228]}, "(ζ, ζ, 0)": {"ζ = 0": [0, 0, 0, 18, 18, 32, 37, 37, 41, 41, 107, 114, 172, 172, 174, 174, 176, 178, 178, 191, 201, 212, 228, 228], "ζ = 1/6": [38, 39, 52, 54, 58, 64, 66, 66, 80, 85, 113, 115, 170, 171, 176, 178, 180, 182, 197, 200, 202, 205, 224, 224], "ζ = 1/4*": [44, 48, 52, 58, 68, 72, 79, 80, 91, 92, 122, 125, 175, 177, 182, 183, 186, 188, 194, 194, 196, 196, 224, 225], "ζ = 1/3": [47, 49, 50, 50, 79, 80, 89, 90, 91, 92, 126, 127, 180, 181, 183, 184, 187, 188, 190, 192, 194, 195, 223, 223], "ζ = 1/2": [47, 47, 50, 50, 59, 62, 63, 64, 93, 96, 130, 132, 174, 177, 179, 181, 188, 189, 192, 193, 194, 195, 228, 228]}, "(0, 0, ζ)": {"ζ = 0": [0, 0, 0, 18, 18, 32, 37, 37, 41, 41, 107, 114, 172, 172, 174, 174, 176, 176, 178, 178, 200, 201, 228, 228], "ζ = 1/8*": [3, 3, 6, 18, 18, 32, 38, 38, 40, 40, 107, 114, 172, 172, 174, 174, 176, 176, 178, 178, 200, 201, 228, 228], "ζ = 1/4*": [7, 7, 12, 17, 17, 30, 38, 38, 40, 40, 108, 113, 172, 172, 174, 174, 176, 176, 178, 178, 200, 201, 228, 228], "ζ = 3/8*": [10, 10, 15, 15, 17, 26, 38, 38, 40, 40, 109, 112, 172, 172, 174, 174, 177, 177, 178, 178, 200, 201, 228, 228], "ζ = 1/2": [12, 12, 13, 13, 22, 22, 39, 39, 40, 40, 111, 111, 172, 172, 174, 174, 177, 177, 178, 178, 200, 201, 228, 228]}}, "density_of_states": {"bin_width_cm-1": 20, "percent_of_modes": [1, 4, 17, 13, 7, 4, 5, 0, 15, 23, 4, 8]}, "mean_frequency_cm-1": 131, "mean_frequency_by_element_cm-1": {"In": 119, "Se": 144}, "debye_temperature_of_the_mean_frequency_K": 252, "widest_gap_cm-1": 37, "branch_groups": [{"branches": 10, "range_cm-1": [0, 96], "kinetic_energy_percent": {"In": 64, "Se": 36}}, {"branches": 2, "range_cm-1": [106, 132], "kinetic_energy_percent": {"Se": 63, "In": 37}}, {"branches": 10, "range_cm-1": [169, 212], "kinetic_energy_percent": {"Se": 64, "In": 36}}, {"branches": 2, "range_cm-1": [223, 228], "kinetic_energy_percent": {"In": 62, "Se": 38}}], "zero_point_energy_meV_per_atom": 24.4, "vibrational_free_energy_meV_per_atom": {"50 K": 23, "100 K": 17, "200 K": -9, "298 K": -46, "600 K": -204, "1000 K": -473}, "vibrational_entropy_J_per_K_mol_atoms": {"50 K": 7.2, "100 K": 17.2, "200 K": 31.6, "298 K": 41.0, "600 K": 58.0, "1000 K": 70.7}, "isochoric_heat_capacity_J_per_K_mol_atoms": {"50 K": 10.5, "100 K": 18.2, "200 K": 22.8, "298 K": 23.9, "600 K": 24.7, "1000 K": 24.9}, "isochoric_specific_heat_at_298_K_J_per_g_K": 0.247, "mean_on_site_force_constant_N_per_m": {"In": 127, "Se": 113}, "rms_displacement_along_one_axis_at_298_K_Å": {"In": 0.125, "Se": 0.119}, "rms_displacement_along_one_axis_at_0_K_Å": {"In": 0.043, "Se": 0.045}, "rms_displacement_by_axis_at_298_K_Å": {"In": {"c": 0.141, "perpendicular to c": 0.116}, "Se": {"c": 0.136, "perpendicular to c": 0.11}}}, "measured": ["Measured on InSe (hexagonal): Debye temperature 190 K.", "Measured on InSe (phase not stated): heat capacity 49.75 J/(mol K) (298.15 K).", "Measured on InSe (phase not stated): heat capacity 50.3 J/(mol K) (298.15 K).", "Measured on InSe (phase not stated): heat capacity 49.75 J/(mol K), or 24.875 J/(K·mol of atoms) (298.15 K).", "Measured: highest zone-centre phonon 226 cm⁻¹ (Raman scattering).", "Measured on InSe (R3m): standard entropy 82.2 J/(mol K) (298.15 K, adiabatic calorimetry).", "Measured on InSe (phase not stated): standard entropy 83.9 J/(mol K) (powder, 298.15 K, third-law, low-temperature calorimetry).", "Measured on InSe (phase not stated): standard entropy 19.5 cal/(mol K) (298 K)."], "structure": {"cell": {"a": 4.019, "c": 16.836}, "sites": [["In", "2g", 0, 0, 0.0827], ["In", "2h", "1/3", "2/3", 0.4173], ["Se", "2g", 0, 0, 0.342], ["Se", "2i", "2/3", "1/3", 0.158]], "relaxed_in": "r²SCAN+rVV10", "starting_structure": "a calculated one from the Materials Project"}, "ground_state": {"method": "r²SCAN+rVV10", "program": "dft", "energy_above_hull_meV_per_atom": 0, "magnetic_order": "none"}, "notes_on_the_results": {"notes": ["The optical frequencies at Γ are without the shift of the longitudinal modes, which takes none above the highest.", "The zone's boundary is listed only where a wave doubles the cell. The softest mode there has 60% of its kinetic energy on In and 40% on Se, and moves the atoms mostly perpendicular to c.", "The remaining notes are on the crystal's structure and ground state.", "At its size, the gap in r²SCAN+rVV10 is typically 20 to 40% too narrow, by our tests, and can be under half the real one."]}, "run_times": {"this_property": ["r²SCAN+rVV10 single point (8 atoms, 432 k-points): 34 s on 4 vCPUs (AMD EPYC).", "r²SCAN+rVV10 single point, 49 runs: from 25 s (8 atoms, 432 k-points) to 4.1 min (48 atoms, 72 k-points) on 16 vCPUs (AMD EPYC), summing to 80 min.", "r²SCAN DFPT permittivity and Born charges with their ground state (8 atoms, 128 k-points, further k-points of its own for the field's response): 21 s on 16 vCPUs (AMD EPYC).", "phonopy, phonon spectrum and thermal properties from given force constants (8 atoms): 2 s on 4 vCPUs (Intel Xeon).", "phonopy, phonon density of states from given force constants (8 atoms): 1 s on 4 vCPUs (Intel Xeon).", "phonopy, phonon dispersion from given force constants (8 atoms): 1 s on 4 vCPUs (Intel Xeon).", "Together these used 22 vCPU-hours."]}}